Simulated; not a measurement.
{"formula": "MgIn2GeO6", "space_group": "R3", "property": "large polarons", "method": {"name": "r²SCAN, by Fröhlich's model and Feynman's solution of it, from the band masses, the Born charges and the vibrations at Γ", "program": "dft", "known_error": "In our tests on six simple semiconductors and halides, the electrons' coupling lay within 20% of the value that follows from measurements in five (listed by Devreese, arXiv:cond-mat/0004497) and was half of it in CuCl (whose measured phonon we took from memory), and holes, edges of d or f bands and compounds of Pb, Bi or Po weren't tested."}, "notes": ["Spin–orbit coupling is left out. Where an edge is made of the levels of In, other than s levels, it can change that carrier's mass severalfold, and the other values change with the mass.", "Masses are in electron masses, at the polar phonons' energy from each band edge, and α is the Fröhlich coupling. The model leaves out short-range forces, which can trap a carrier whatever its α.", "Here k is in the reciprocal vectors of the cell that is given.", "The remaining notes are on the crystal's structure and ground state.", "The gap in r²SCAN is typically 20 to 30% too narrow, by our tests."], "structure": {"cell": {"a": 5.249, "c": 13.837}, "sites": [["Mg", "3a", 0, 0, 0], ["In", "3a", 0, 0, 0.2176], ["In", "3a", 0, 0, 0.721], ["Ge", "3a", 0, 0, 0.5081], ["O", "9b", 0.0279, 0.7296, 0.5987], ["O", "9b", 0.0505, 0.3363, 0.1054]], "relaxed_in": "r²SCAN", "starting_structure": "a calculated one from the Alexandria database"}, "values": {"electron_frohlich_coupling": 1.17, "electron_polaron_binding_meV": 89, "electron_polaron_mass_m_e": 0.33, "hole_frohlich_coupling": null, "hole_polaron_binding_meV": null, "hole_polaron_mass_m_e": null, "mean_longitudinal_polar_phonon_meV": 75}, "ground_state": {"method": "r²SCAN", "program": "dft", "energy_above_hull_meV_per_atom": 42, "magnetic_order": "none"}, "notes_on_the_results": {"notes": ["ε∞ is 3.97 and ε₀ is 11.9, and 1/ε∞ − 1/ε₀, as a mean over directions, is 0.168. The longitudinal polar modes that screen most lie between 48 and 84 meV.", "Electrons, at Γ: the conductivity mass is 0.27, and α uses ⟨√m⟩² = 0.26. Summed over the polar modes, α is 1.17, and with a mean phonon of 75 meV the length √(ħ/2mω) is 13.9 Å. The polaron is bound by 89.3 meV, and its mass is 0.33.", "Holes, at a point near k = (0.26, −0.11, 0.14): the conductivity mass is 3.4, and α uses ⟨√m⟩² = 3.7. Summed over the polar modes, α is 4.36, and with a mean phonon of 75 meV the length √(ħ/2mω) is 3.7 Å. The polaron is bound by 348 meV, and its mass is 13. With the band's anisotropy, the coupling adds to the polaron's mass, to first order, as α = 5.46 would in a round band. By direction and band, the masses run from about 0.98 to 9.2 or more, so one mass stands for them only roughly. So heavy a carrier, with so short a length, may really be a small polaron, which this model doesn't describe. The band is no ellipsoid, and by a rough estimate its warping could change the polaron's mass by over a fifth. None of these numbers for the holes counts as a value, since in some directions their band turns back short of the energy at which its mass is fitted, so that the fitted masses jump from one direction to the next.", "Each band within 0.12 eV of an edge is calculated out to 0.4 Å⁻¹ from it, and interpolated smoothly between the calculated directions. The conductivity mass is from the carriers' mean squared speed in those bands, by Boltzmann's weights. Their kT is set to two fifths of the phonons' energy, so that a parabolic band's current would be carried at that energy.", "For the coupling and the range of masses, a band is taken as a parabola in each direction, which understates α and the polaron's mass where it flattens further out. Where it doesn't reach the phonons' energy, the parabola is fitted where it comes nearest to that, and is rough. In the coupling, a split-off band counts by its Boltzmann factor at 300 K, or is left out if it's over 0.04 eV away and flat in some direction. A polaron's mass is the conductivity mass times the factor that Feynman's whole solution gives for the ellipsoid that best fits its band."]}, "run_times": {"this_property": ["r²SCAN DFPT Γ-point phonons, permittivity and Born charges with their ground state (10 atoms, 5×5×5 k-mesh, further k-points of its own for the field's response): 40 s on 16 vCPUs (Intel Xeon).", "r²SCAN single point with band energies (10 atoms, 98 k-points, bands at 77 k-points): 29 s on 4 vCPUs (Intel Xeon).", "r²SCAN single point with band energies (10 atoms, 98 k-points, bands at 393 k-points): 29 s on 16 vCPUs (Intel Xeon).", "Together these used 20 vCPU-minutes."]}}